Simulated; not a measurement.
{"formula": "TiFe4Ni15", "space_group": "P4/mmm", "property": "electric field gradients and quadrupole couplings", "method": {"name": "r²SCAN", "program": "our DFT code", "known_error": "In our tests on 74 crystals, none a known magnet or with a U, 83 quadrupole couplings lay typically 10% from the measured ones, but small ones can be far off, and in four salts with nearly degenerate d orbitals Fe's Mössbauer splittings were mostly 1.6 to 3 times too large."}, "notes": ["The gradients are for atoms at rest. Vzz is the tensor's principal value of largest size. A coupling is the size of eQVzz/h, for the isotope's tabulated quadrupole moment Q (Stone, IAEA, INDC(NDS)-0833, 2021). A site's number counts its element's sites in the structure's order.", "The gradients are those of the magnetic state, whose order, uneven filling of the orbitals or slight distortion can give a site a gradient or an asymmetry that the structure's symmetry forbids. Where it makes a site's atoms differ, the largest is given. An NQR line leaves out the hyperfine field of that order, which would split it.", "The remaining notes are on the crystal's structure and ground state.", "r²SCAN puts the magnetic metals Cr, Fe and Co too low in energy beside many of their compounds, so one that has been made can seem unstable, most of all where that element is among its competing phases.", "r²SCAN can give a metal moments that are too large, or that the real one lacks, and can choose the wrong order."], "caution": "Some of these results are doubtful; see the notes after them.", "structure": {"cell": {"a": 3.527, "c": 17.643}, "sites": [["Ti", "1a", 0, 0, 0], ["Fe", "2g", 0, 0, 0.2029], ["Fe", "2g", 0, 0, 0.4008], ["Ni", "1c", 0.5, 0.5, 0], ["Ni", "2e", 0, 0.5, 0.5], ["Ni", "2h", 0.5, 0.5, 0.2018], ["Ni", "2h", 0.5, 0.5, 0.4007], ["Ni", "4i", 0, 0.5, 0.1032], ["Ni", "4i", 0, 0.5, 0.3015]], "relaxed_in": "r²SCAN", "starting_structure": "a calculated one from the Alexandria database"}, "values": {"sites": {"Ti": {"Vzz_1e21_V_per_m2": -0.01}, "Fe1": {"Vzz_1e21_V_per_m2": -0.08, "asymmetry": 0.0}, "Fe2": {"Vzz_1e21_V_per_m2": 0.02}, "Ni1": {"Vzz_1e21_V_per_m2": -4.07, "asymmetry": 0.0, "isotope": "61Ni", "quadrupole_coupling_size_MHz": 15.9, "highest_NQR_line_MHz": 7.97}, "Ni2": {"Vzz_1e21_V_per_m2": 0.82, "asymmetry": 0.21, "isotope": "61Ni", "quadrupole_coupling_size_MHz": 3.23, "highest_NQR_line_MHz": 1.63}, "Ni3": {"Vzz_1e21_V_per_m2": 0.62, "asymmetry": 0.0, "isotope": "61Ni", "quadrupole_coupling_size_MHz": 2.44, "highest_NQR_line_MHz": 1.22}, "Ni4": {"Vzz_1e21_V_per_m2": 0.91, "asymmetry": 0.0, "isotope": "61Ni", "quadrupole_coupling_size_MHz": 3.56, "highest_NQR_line_MHz": 1.78}, "Ni5": {"Vzz_1e21_V_per_m2": -0.98, "asymmetry": 0.24, "isotope": "61Ni", "quadrupole_coupling_size_MHz": 3.84, "highest_NQR_line_MHz": 1.94}, "Ni6": {"Vzz_1e21_V_per_m2": 0.83, "asymmetry": 0.43, "isotope": "61Ni", "quadrupole_coupling_size_MHz": 3.27, "highest_NQR_line_MHz": 1.68}}}, "ground_state": {"method": "r²SCAN", "program": "our DFT code", "energy_above_hull_meV_per_atom": 14, "magnetic_order": "ferromagnetic", "kind_of_order_is_decided_in_this_method": false}, "notes_on_the_results": {"notes": ["At Ti, a coarser mesh of k-points changes the gradient by 52%.", "The gradient at Ni1, Ni2, Ni3, Ni4, Ni5 and Ni6 is less sure than the known error says. In our repeats of gradients over 0.3 × 10²¹ V/m² that passed our other checks, our DFT code's and VASP's sizes differed by over a quarter at 17 of 48 sites of Ni and 12 of 44 of Ir, against 4% of all others.", "At Fe1, Fe2, Ni1, Ni2, Ni3, Ni4, Ni5 and Ni6, a coarser mesh of k-points may change the gradient by up to a quarter, or by 0.04 × 10²¹ V/m² where it is small.", "At Ti the asymmetry comes out as 0.00, with Vzz along c, and 49Ti's coupling and highest NQR line as 0.07 and 0.015 MHz. Only Vzz is given as a value, and it shows only that the gradient is near zero, since in a metal so small a one may be mostly the k-mesh's noise.", "At Fe2 the asymmetry comes out as 0.00. Only Vzz is given as a value, and it shows only that the gradient is near zero, since in a metal so small a one may be mostly the k-mesh's noise.", "The remaining notes are on the crystal's structure and ground state.", "The magnetic order is undecided, since the lowest states are too close to rank with confidence."]}, "run_times": {"this_property": ["Our DFT code, r²SCAN single point with electric field gradients, 2 runs (20 atoms, spin-polarised): 68 s (392 k-points) and 3.6 min (900 k-points) on 16 vCPUs."]}}